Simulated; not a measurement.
{"formula": "CrSb2", "space_group": "Pnnm", "property": "the band gap in LAK, TASK, mTASK or HLE17, semilocal stand-ins for a hybrid", "method": {"name": "a meta-GGA made for gaps, starting from the crystal as relaxed in r²SCAN", "program": "VASP 6.6.1", "settings": {"functional": "LAK"}, "run_in": "LAK", "in_general": "Each meta-GGA is self-consistent on the ground state's structure and magnetic order, without spin–orbit coupling. Against measured gaps, our mean signed errors for s–p semiconductors and for insulators over 4.5 eV were: TASK +0.1 and −0.5 eV, mTASK +0.4 and +0.5, LAK −0.2 and −2.4, HLE17 −0.3 and −1.7, and r²SCAN −0.6 and −2.5. All were low for oxides with empty d shells, and TASK averaged −0.7 in oxides and fluorides. VASP gives the levels, and our own scripts find the band edges. Any check in GPAW calls Libxc through a wrapper of our own for LAK and HLE17, and makes some of its PAW files afresh."}, "values": {"band_gap_in_LAK_in_eV": 0, "excess_of_the_least_direct_gap_over_the_band_gap_in_LAK_in_eV": null}, "structure": {"cell": {"a": 6.085, "b": 6.952, "c": 3.323}, "sites": [["Cr", "2a", 0, 0, 0], ["Sb", "4g", 0.1767, 0.3648, 0]], "relaxed_in": "r²SCAN", "starting_structure": "a measured one from the Crystallography Open Database"}, "notes_on_the_results": {"notes": ["Band gap in LAK, by VASP, on the structure and in the magnetic order that r²SCAN gave: none, as the valence and conduction bands overlap, by at least 0.42 eV. It keeps the ground state's symmetry and order of moments, so a gapped state with the orbitals or the charges ordered otherwise would be missed.", "Band gap in r²SCAN itself, by our DFT code in the ground state: none, as the valence and conduction bands overlap, by at least 0.36 eV.", "Moments within atomic spheres in LAK: Cr 3.11 μB (r²SCAN has 3.09)."]}, "run_times": {"this_calculation": ["VASP, LAK ground state and band-edge search, including its r²SCAN start (12 atoms, 100 k-points, spin-polarised): 46 min on 16 vCPUs (Intel Xeon)."]}}